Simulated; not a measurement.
{"formula": "Sc2PdPt3Si4", "space_group": "P-4m2", "property": "Bader charges", "method": {"name": "r²SCAN, with Bader's analysis of the density", "program": "our DFT code", "known_error": "In our tests on over 100 crystals, our DFT code's and VASP's mean charges of an element differed by 0.01 e in the median, and by about 0.3 e at most, in perchlorates, where our DFT code's match a calculation with all the electrons."}, "notes": ["Sites are numbered by element in the order of the structure's list, and are given only where an element's atoms differ by 0.05 e or more.", "A Bader charge is not an oxidation state: in a salt it's usually smaller, and in an alloy it also counts how the atoms share the space.", "Our own script averages the atoms' charges, and gives any maximum of the density on a bond between two like atoms of a non-metal or metalloid to those atoms.", "Electrons between the atoms, as in an electride, count as an atom's unless the density has a maximum there.", "The values leave out spin–orbit coupling."], "values": {"mean_charges_e": {"Sc": 1.67, "Pd": -0.75, "Pt": -2.25, "Si": 1.04}, "charges_of_unlike_sites_e": {"Pt1": -1.52, "Pt2": -2.62, "Si1": 1.31, "Si2": 1.32, "Si3": 0.77}, "mean_basin_volumes_Å3": {"Sc": 11.6, "Pd": 17.9, "Pt": 25.3, "Si": 11.4}}, "structure": {"cell": {"a": 4.004, "c": 10.132}, "sites": [["Sc", "2g", 0, 0.5, 0.2441], ["Pd", "1a", 0, 0, 0], ["Pt", "1b", 0.5, 0.5, 0], ["Pt", "2g", 0, 0.5, 0.6319], ["Si", "1c", 0.5, 0.5, 0.5], ["Si", "1d", 0, 0, 0.5], ["Si", "2g", 0, 0.5, 0.8623]], "relaxed_in": "r²SCAN", "starting_structure": "a calculated one from the Alexandria database"}, "ground_state": {"method": "r²SCAN", "program": "our DFT code", "energy_above_hull_meV_per_atom": 23, "magnetic_order": "none"}, "run_times": {"this_property": ["Our DFT code, r²SCAN single point with Bader charges (10 atoms, 588 k-points): 40 s on 4 vCPUs (AMD EPYC)."]}}